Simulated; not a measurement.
{"formula": "Mg4Au2Sn", "space_group": "R-3m", "property": "electric field gradients and quadrupole couplings", "method": {"name": "r²SCAN", "program": "dft", "known_error": "These runs use's own PAW data, which differ from the ground state's."}, "notes": ["The gradients are for atoms at rest. Vzz is the tensor's principal value of largest size. A coupling is the size of eQVzz/h, for the isotope's tabulated quadrupole moment Q (Stone, IAEA, INDC(NDS)-0833, 2021). A site's number counts its element's sites in the structure's order.", "Spin–orbit coupling is left out, which can move the gradients at and beside Au and Sn. In our tests it moved some heavy elements' by next to nothing, and Bi's in Bi₂Se₃ by over half."], "caution": "Some of these results are doubtful; see the notes after them.", "values": {"sites": {"Mg1": {"Vzz_1e21_V_per_m2": -0.76, "asymmetry": 0.0, "isotope": "25Mg", "quadrupole_coupling_size_MHz": 3.67, "highest_NQR_line_MHz": 1.1}, "Mg2": {"Vzz_1e21_V_per_m2": 1.44, "asymmetry": 0.0, "isotope": "25Mg", "quadrupole_coupling_size_MHz": 6.95, "highest_NQR_line_MHz": 2.08}, "Au": {"Vzz_1e21_V_per_m2": 5.48, "asymmetry": 0.0, "Vzz_axis": "along c (towards a neighbouring Mg)", "isotope": "197Au", "quadrupole_coupling_size_MHz": 72.5, "highest_NQR_line_MHz": 36.2}, "Sn": {"Vzz_1e21_V_per_m2": 9.59, "asymmetry": 0.0}}}, "structure": {"cell": {"a": 4.632, "c": 23.598}, "sites": [["Mg", "6c", 0, 0, 0.1308], ["Mg", "6c", 0, 0, 0.3889], ["Au", "6c", 0, 0, 0.2446], ["Sn", "3a", 0, 0, 0]], "relaxed_in": "r²SCAN", "starting_structure": "a calculated one from the Alexandria database"}, "ground_state": {"method": "r²SCAN", "program": "dft", "energy_above_hull_meV_per_atom": 80, "magnetic_order": "none"}, "notes_on_the_results": {"notes": ["By Löwdin's projections in the DFT code, Au's d orbitals hold 9.82 electrons, and dxy + dx²−y² − (dxz + dyz)/2 − dz² is −0.01, with z along the axis of Vzz. These counts move charge from anions to cations, so they compare only between sites with like neighbours, and to about 0.03 electron. A positive imbalance makes Vzz more positive, but uneven p orbitals, which aren't counted, often outweigh it.", "The gradient at Au is less sure than the known error says. Those of linear gold(I) were 11 to 38% too small, and those of square-planar gold(III) up to 1.9 mm/s off, most of all where the measured one is near zero.", "At Mg1, Mg2 and Sn, a coarser mesh of k-points may change the gradient by up to a quarter, or by 0.04 × 10²¹ V/m² where it is small."]}, "run_times": {"this_property": ["r²SCAN single point with electric field gradients (7 atoms, 2,916 k-points): 58 s on 4 vCPUs (Intel Xeon).", "r²SCAN single point with electric field gradients on a coarser k-mesh as a check (7 atoms, 1,372 k-points): 64 s on 4 vCPUs (Intel Xeon).", "r²SCAN single point (7 atoms, 784 k-points): 16 s on 4 vCPUs (AMD EPYC).", "Together these used 9.2 vCPU-minutes."]}}